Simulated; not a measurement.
{"formula": "CsBr", "space_group": "Pm-3m", "property": "sound speeds, the Debye temperature, and rough estimates of the thermal conductivity", "method": {"name": "Christoffel's equation for sound, starting from the crystal as relaxed in RPBE", "program": "dft", "run_in": "RPBE", "by_quantity": ["Debye temperature, longitudinal speed of sound, transverse speed of sound: RPBE, from the elastic constants"], "in_general": "The elastic constants, from strained cells in the ground state's own method, give the speeds and the Debye temperature. Cahill's model gives the conductivity of a glass, and Slack's formula a rough one for the crystal, with no scattering calculated and the anharmonicity guessed from Poisson's ratio. In our test on 51 measured crystals, with r²SCAN's elastic constants, Slack's was typically off by a factor of 2.6, either way. The ground state's own program gives the stresses. Our own scripts fit the elastic constants to them, and apply the published formulas."}, "structure": {"cell": {"a": 4.578}, "sites": [["Cs", "1a", 0, 0, 0], ["Br", "1b", 0.5, 0.5, 0.5]], "relaxed_in": "RPBE", "starting_structure": "a measured one from the Crystallography Open Database"}, "values": {"longitudinal_sound_speed_of_a_polycrystal_in_km/s": 1.89, "shear_sound_speed_of_a_polycrystal_in_km/s": 0.98, "Debye_mean_of_the_sound_speeds_in_km/s": 0.98, "highest_sound_speed_in_any_direction_in_km/s": 2.43, "lowest_sound_speed_in_any_direction_in_km/s": 0.62, "acoustic_impedance_of_a_polycrystal_in_MRayl": 6.9, "Debye_temperature_from_the_elastic_constants_in_K": 80, "least_lattice_thermal_conductivity_at_300_K_by_Cahill's_model_in_W/(m_K)": 0.16, "lattice_thermal_conductivity_at_300_K_by_Slack's_formula_in_W/(m_K)": 0.4}, "notes_on_the_results": {"notes": ["Sound, from the elastic constants by the DFT code's RPBE: in a polycrystal 1.89 km/s lengthwise and 0.98 in shear, from a bulk modulus of 8.4 GPa, a shear modulus of 3.5 GPa and a density of 3.68 g/cm³. Its acoustic impedance is 6.9 MRayl.", "The three waves' speeds in km/s are 2.43, 0.62 and 0.62 along a. Over all directions they range from 0.62 to 2.43.", "Debye temperature: 80 K, from a mean speed of 0.98 km/s, which is over the single crystal's directions and weights the slowest waves most.", "Cahill's model gives 0.16 W/(m K) at 300 K for the conductivity that its lattice would have as a glass, which is roughly the least that it could have.", "Slack's formula gives 0.36 W/(m K) at 300 K, for 2 atoms in the primitive cell and a Grüneisen parameter of 1.87, which is only guessed from Poisson's ratio, 0.32. No scattering of phonons was calculated."]}, "run_times": {"this_calculation": ["RPBE relaxation in a fixed cell for the elastic constants, 2 runs (2 atoms, 256 k-points, 1 step): 2 s each on 4 vCPUs (Intel Xeon)."]}}